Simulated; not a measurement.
{"subject": "InAlP₂ with Be on 12.5% of the Al sites (1.4×10²¹ cm⁻³)", "series": ["Dopants on 12.5% of the Al sites of InAlP₂ (1.4×10²¹ cm⁻³)", "Be on Al in InAlP₂"], "host": {"name": "InAlP₂", "space_group": "P-4m2", "conventional_vectors_ang": {"a": [0.0, -4.016, 0.0], "b": [4.016, 0.0, 0.0], "c": [0.0, 0.0, 5.694]}, "about": "Its lattice was relaxed beforehand in our DFT code, with r²SCAN. It's an ordered model of an alloy whose real crystals are usually disordered.", "conduction_edge_at": "M", "valence_edge_at": "Γ"}, "cell": {"about": "One neutral dopant in a periodic cell with the undoped lattice, so the dopants form an ordered array, all of them substitutional, with no pairs, clusters or compensating defects. It doesn't show whether so much can be dissolved, or how much of it would be active in a real sample. In particular, one neutral dopant can't form a negative DX centre by taking another's electron.", "formula": "In8Al7P16Be", "nearest_dopants_apart_ang": 9.8, "vectors_ang": [[0.0, 8.033, 5.694], [8.033, 0.0, -5.694], [0.0, 8.033, -5.694]]}, "structure": {"method": "r²SCAN in VASP 6.6.1 (our patched build), on a k-mesh of 3×3×3, through Γ, with our own optimiser. PBEsol first relaxed 6 starts with no symmetry in a cell of 64 atoms: the dopant on its site, with its neighbours moved out or in, with a bond broken in either of two ways, and shaken. r²SCAN then relaxed the lowest few there, each with the symmetry that it nearly had, and the best once more with no symmetry and a bond stretched. The lowest, and up to three others that might be lower at this concentration, were then relaxed in this cell. A form with less symmetry is taken only if it's lower by about 0.03 eV. In r²SCAN, a dopant whose valence differs from the replaced atom's began with a moment, and unless one is given lost it, or was lower without it. A hybrid's own relaxation, which wasn't run, might trap a carrier that this leaves free.", "site": "Al site, beside 4 P", "point_group": "-42m", "keeps_the_site's_symmetry": true, "dopant's_move_ang": 0.0, "bonds_ang": ["P 2.255", "P 2.255", "P 2.255", "P 2.255"], "the_replaced_atom's_bonds_ang": ["P 2.389", "P 2.389", "P 2.389", "P 2.389"], "atoms_near_the_dopant_ang": ["Be 0.000 0.000 0.000", "P -1.903 0.000 -1.211", "P 0.000 -1.903 1.211", "P 0.000 1.903 1.211", "P 1.903 0.000 -1.211", "In -2.000 -1.967 -2.810", "In 1.967 2.000 2.810", "In -2.000 1.967 -2.810", "In 2.000 -1.967 -2.810", "In -1.967 -2.000 2.810", "In 2.000 1.967 -2.810", "In -1.967 2.000 2.810", "In 1.967 -2.000 2.810", "Al 0.000 3.975 0.017", "Al 3.975 0.000 -0.017", "Al 0.000 -3.975 0.017", "Al -3.975 0.000 -0.017"]}, "lattice_strain": {"method": "r²SCAN in VASP 6.6.1 (our patched build): the doped cell's stress, less the undoped cell's and corrected for the plane waves' cutoff and the forces left on its atoms, over the host's stiffness. This is the strain that would free the cell, to first order, averaged over the dopant's orientations. It includes the free carriers' own effect. The bands below are at the undoped lattice, and the gap's further change is the undoped host's under this strain, in r²SCAN.", "known_error": "Against measured lattices, for 17 dopants in Si, Ge, diamond, GaAs, GaSb and two oxides, the median error in the strain over the dopants' density was 0.25 Å³, or 9%, with every sign right, which passed our check. In those oxides, Nb's in SrTiO₃ was 1% too large, and Sn's in In₂O₃ 37% too small. It has no layered host.", "mean_linear_strain_percent": -0.497, "by_axis_percent": {"across c": -0.656, "along c": -0.177}, "linear_strain_over_the_dopants'_density_ang3": -3.65, "gap's_further_change_eV": -0.042}, "bands": {"method": "Each method is a self-consistent run in VASP 6.6.1 (our patched build) on the structure above, with a Gaussian smearing of 0.08 eV and no spin–orbit coupling. Our own script unfolds its orbitals by projecting them on the host's Bloch states. A doped cell's band edge is where most of the weight of the host's edge state has gone, so the dopant's own states may lie in the gap beyond it. Where the dopant splits degenerate states, an edge or valley is the mean of those that fold onto one k-point of the cell. Changes are from the same cell with no dopant, and an edge's own shift is against the mean potential at the cores of the host's atoms beyond the dopant's neighbours. A share on an atom is that of the weight within all the atoms' spheres. Carriers count as free where over half of their orbital (or 35%, if that gives a whole number of them) lies on the host's few states nearest the edge, or nearly all on its nearest dozen, and the edge itself holds some. Two filled orbitals that share one such state evenly count as one. The plane waves reach 330 eV, with the PAW files Al_GW, Be_GW, In_d_GW and P_GW. The undoped host's Fermi surface for that many carriers comes from fine k-meshes of its primitive cell, in the same method, at 0 K, and gives the rigid bands' values. The unfolded band's shift and slope at 4 pairs of k-points then give the values with the dopant, and those with the same carriers in a uniform background in its place. Those points lie away from the array's Bragg planes, on HSE06's surface for the nearest of 0.5, 1, 2 or 3 carriers in the cell. An ordered array also slows an orbital just by mixing in the host's states that it folds nearby, as a random alloy wouldn't. So the slope is divided by that which the same mixture of up to 14 of the nearest would have in the rigid bands. The Fermi level and the edges keep the array's repulsion between those states, except among nearly level ones, whose mean is taken. The optical mass is ne²/ε₀ωp², with ωp unscreened, so a measured plasma edge lies lower by about √ε∞. It has no enhancement by phonons. None of these functionals has the carriers' dynamical screening, which narrows a real doped crystal's gap, and only the hybrid has part of their exchange. The array folds host states near the valence edge onto each other, and the dopant's self-consistent potential mixes them. The scattering potential is the root-mean-square matrix element between those that first become nearly level, about 0.21 eV from the edge and 0.78 Å⁻¹ apart, times the cell's volume. Where a second band is nearly level at the same wavevector, the mean includes the element with it too, which may be zero by symmetry. In the Born approximation the rate of scattering between them goes as its square. It isn't a mobility, and says nothing of scattering between other states. It's left out where the dopant mixes them strongly with further levels.", "known_error": "The masses missed our check against measured plasma energies: for 10 pairs of host and dopant, HSE06's median error was 32%, and the meta-GGAs' 19 to 34%. In HSE06, Mo in In₂O₃ got no mass, and counts as a miss. P in Ge was within 1%, Sn in In₂O₃ about 10% too light, C in GaAs 45% too heavy, and Nb in SrTiO₃ 65% too light. Two labs' masses for Al in ZnO themselves differ by a factor of 1.8. The rise of the absorption edge, or of the Fermi level over the valence edge, missed our check: for 10 donors in oxides and GaN, HSE06's was always above the measured one, by a median of 0.24 eV, or 82%, and the meta-GGAs' by 0.23 to 0.29 eV. It had the right order in 39 of the 41 pairs of one lab's samples that differ by over 0.05 eV. The gap's narrowing by carriers missed our check: for Si in β-Ga₂O₃ and Zn in GaAs, HSE06 gave only about 12% of that inferred from measurements, and the meta-GGAs about 5%. In our tests on F in ZnO and Al in Si, a cutoff of 620 eV with finer grids moved the meta-GGAs' change of gap, Fermi level and mass by at most 1%. For Al in 54 atoms of Si, a finer k-mesh moved HSE06's by 3%, 1% and under 1%. The array's shape matters. For 147 dopants in two shapes of cell, scaled to one concentration, r²SCAN's change of gap differed by a median of 0.012 eV (28% of it), and for one in ten by over 0.04 eV, or more than its own size. Between two shapes of cell, for 120 donors and acceptors in r²SCAN, the dopant's effect on the Fermi level differed by a median of 0.006 eV (2% of its depth), and for one in ten by over 0.04 eV (9%). Its effect on the mass differed by under 4% of the mass for nine in ten.", "HSE06, a screened hybrid": {"k_mesh": "2×2×2, shifted off Γ", "spin": "It was run without spin.", "outcome": "Each dopant gives 1 free hole to the host's valence band, or 1.4×10²¹ cm⁻³.", "undoped_gap_eV": 2.266, "gap_change_eV": -0.055, "conduction_edge": {"shift_eV": 0.12, "weight_kept_percent": 100, "on_the_dopant_percent": 1.4}, "valence_edge": {"shift_eV": 0.175, "weight_kept_percent": 99, "on_the_dopant_percent": 0.9}, "next_valleys": [{"band": "conduction", "at": "0.21 of the way from Γ to Z", "from_the_edge_when_undoped_eV": 0.135, "change_eV": -0.023}, {"band": "conduction", "at": "R", "from_the_edge_when_undoped_eV": 0.323, "change_eV": -0.065}], "free_holes": {"with_the_dopant": {"fermi_level_below_the_valence_edge_eV": 0.316, "fermi_level_below_the_conduction_edge_eV": 2.527, "optical_mass_in_electron_masses": 0.648, "unscreened_plasma_energy_eV": 1.7}, "undoped_in_a_uniform_background": {"gap_change_eV": 0.011, "fermi_level_below_the_valence_edge_eV": 0.317, "optical_mass_in_electron_masses": 0.659, "unscreened_plasma_energy_eV": 1.69}, "undoped_with_rigid_bands": {"fermi_level_below_the_valence_edge_eV": 0.306, "optical_mass_in_electron_masses": 0.662, "optical_mass_by_axis": {"across c": 0.651, "along c": 0.685}, "unscreened_plasma_energy_eV": 1.68, "states_at_the_fermi_level_per_eV_cm3": 9e+21}}, "band_at_the_fermi_surface": {"slope_over_the_undoped_band's": 1.02, "at_each_pair_of_k_points": [1.05, 1.0, 1.02, 1.02], "with_only_the_seven_nearest_put_down_to_the_array": 1.02, "with_the_array's_own_slowing": 1.0, "weight_kept_percent": 95, "on_the_dopant_percent": 1.3, "mostly_in_its_shell": "p", "on_the_replaced_atom_when_undoped_percent": 0.7}, "scattering_potential_for_holes_eV_ang3": 36.0}, "r²SCAN, a meta-GGA": {"k_mesh": "6×6×6, shifted off Γ", "spin": "It was run without spin.", "outcome": "Each dopant gives 1 free hole to the host's valence band, or 1.4×10²¹ cm⁻³.", "undoped_gap_eV": 1.919, "gap_change_eV": -0.007, "conduction_edge": {"shift_eV": 0.124, "weight_kept_percent": 100, "on_the_dopant_percent": 1.3}, "valence_edge": {"shift_eV": 0.131, "weight_kept_percent": 99, "on_the_dopant_percent": 0.8}, "next_valleys": [{"band": "conduction", "at": "0.21 of the way from Γ to Z", "from_the_edge_when_undoped_eV": 0.133, "change_eV": -0.023}, {"band": "conduction", "at": "R", "from_the_edge_when_undoped_eV": 0.264, "change_eV": -0.064}], "free_holes": {"with_the_dopant": {"fermi_level_below_the_valence_edge_eV": 0.294, "fermi_level_below_the_conduction_edge_eV": 2.206, "optical_mass_in_electron_masses": 0.685, "unscreened_plasma_energy_eV": 1.66}, "undoped_in_a_uniform_background": {"gap_change_eV": 0.054, "fermi_level_below_the_valence_edge_eV": 0.294, "optical_mass_in_electron_masses": 0.697, "unscreened_plasma_energy_eV": 1.64}, "undoped_with_rigid_bands": {"fermi_level_below_the_valence_edge_eV": 0.297, "optical_mass_in_electron_masses": 0.688, "optical_mass_by_axis": {"across c": 0.674, "along c": 0.718}, "unscreened_plasma_energy_eV": 1.65, "states_at_the_fermi_level_per_eV_cm3": 9.4e+21}, "rigid_bands'_change_with_spin_orbit_coupling": {"fermi_level's_depth_eV": 0.026, "optical_mass_percent": 4}}, "band_at_the_fermi_surface": {"slope_over_the_undoped_band's": 1.01, "at_each_pair_of_k_points": [0.99, 1.02, 1.0, 1.0], "with_only_the_seven_nearest_put_down_to_the_array": 1.0, "with_the_array's_own_slowing": 0.99, "weight_kept_percent": 94, "on_the_dopant_percent": 1.2, "mostly_in_its_shell": "p", "on_the_replaced_atom_when_undoped_percent": 0.7}, "scattering_potential_for_holes_eV_ang3": 31.0}, "TASK, a meta-GGA made for band gaps": {"k_mesh": "6×6×6, shifted off Γ", "spin": "It was run without spin.", "outcome": "Each dopant gives 1 free hole to the host's valence band, or 1.4×10²¹ cm⁻³.", "undoped_gap_eV": 2.309, "gap_change_eV": -0.079, "conduction_edge": {"shift_eV": 0.066, "weight_kept_percent": 100, "on_the_dopant_percent": 0.1}, "valence_edge": {"shift_eV": 0.146, "weight_kept_percent": 99, "on_the_dopant_percent": 0.8}, "next_valleys": [{"band": "conduction", "at": "0.21 of the way from Γ to Z", "from_the_edge_when_undoped_eV": 0.373, "change_eV": 0.043}, {"band": "conduction", "at": "R", "from_the_edge_when_undoped_eV": 0.367, "change_eV": -0.004}], "free_holes": {"with_the_dopant": {"fermi_level_below_the_valence_edge_eV": 0.301, "fermi_level_below_the_conduction_edge_eV": 2.531, "optical_mass_in_electron_masses": 0.665, "unscreened_plasma_energy_eV": 1.68}, "undoped_in_a_uniform_background": {"gap_change_eV": 0.035, "fermi_level_below_the_valence_edge_eV": 0.303, "optical_mass_in_electron_masses": 0.678, "unscreened_plasma_energy_eV": 1.66}, "undoped_with_rigid_bands": {"fermi_level_below_the_valence_edge_eV": 0.307, "optical_mass_in_electron_masses": 0.671, "optical_mass_by_axis": {"across c": 0.656, "along c": 0.701}, "unscreened_plasma_energy_eV": 1.67, "states_at_the_fermi_level_per_eV_cm3": 9e+21}}, "band_at_the_fermi_surface": {"slope_over_the_undoped_band's": 1.01, "at_each_pair_of_k_points": [0.98, 1.02, 1.01, 1.01], "with_only_the_seven_nearest_put_down_to_the_array": 1.0, "with_the_array's_own_slowing": 0.99, "weight_kept_percent": 93, "on_the_dopant_percent": 1.2, "mostly_in_its_shell": "p", "on_the_replaced_atom_when_undoped_percent": 0.7}, "scattering_potential_for_holes_eV_ang3": 36.0, "notes": ["This method puts another state lowest at the conduction edge's k-point than the others do, so its edge and its change of gap are that state's."]}, "LAK, a meta-GGA made for gaps and bonding": {"k_mesh": "6×6×6, shifted off Γ", "spin": "It was run without spin.", "outcome": "Each dopant gives 1 free hole to the host's valence band, or 1.4×10²¹ cm⁻³.", "undoped_gap_eV": 2.322, "gap_change_eV": -0.012, "conduction_edge": {"shift_eV": 0.127, "weight_kept_percent": 100, "on_the_dopant_percent": 1.3}, "valence_edge": {"shift_eV": 0.139, "weight_kept_percent": 99, "on_the_dopant_percent": 0.9}, "next_valleys": [{"band": "conduction", "at": "0.21 of the way from Γ to Z", "from_the_edge_when_undoped_eV": 0.137, "change_eV": -0.018}, {"band": "conduction", "at": "R", "from_the_edge_when_undoped_eV": 0.324, "change_eV": -0.069}], "free_holes": {"with_the_dopant": {"fermi_level_below_the_valence_edge_eV": 0.276, "fermi_level_below_the_conduction_edge_eV": 2.586, "optical_mass_in_electron_masses": 0.722, "unscreened_plasma_energy_eV": 1.61}, "undoped_in_a_uniform_background": {"gap_change_eV": 0.048, "fermi_level_below_the_valence_edge_eV": 0.279, "optical_mass_in_electron_masses": 0.735, "unscreened_plasma_energy_eV": 1.6}, "undoped_with_rigid_bands": {"fermi_level_below_the_valence_edge_eV": 0.282, "optical_mass_in_electron_masses": 0.727, "optical_mass_by_axis": {"across c": 0.715, "along c": 0.752}, "unscreened_plasma_energy_eV": 1.61, "states_at_the_fermi_level_per_eV_cm3": 9.7e+21}}, "band_at_the_fermi_surface": {"slope_over_the_undoped_band's": 1.01, "at_each_pair_of_k_points": [0.98, 1.02, 1.01, 1.01], "with_only_the_seven_nearest_put_down_to_the_array": 1.0, "with_the_array's_own_slowing": 0.98, "weight_kept_percent": 93, "on_the_dopant_percent": 1.3, "mostly_in_its_shell": "p", "on_the_replaced_atom_when_undoped_percent": 0.7}, "scattering_potential_for_holes_eV_ang3": 32.0}, "agreement": "The methods agree on the number of free carriers. At the undoped lattice the gap narrows in HSE06, TASK and LAK, and changes by no more than 0.01 eV in r²SCAN. Against the rigid bands', the optical mass changes by no more than 8% in HSE06, r²SCAN, TASK and LAK."}, "run_times": ["PBEsol relaxation of a doped cell in VASP, 6 runs (64 atoms): 182 to 437 s each on 8 vCPUs (AMD EPYC, Intel Xeon).", "r²SCAN relaxation of a doped cell in VASP, 2 runs (64 atoms): 757 to 2,805 s each on 32 vCPUs (AMD EPYC).", "r²SCAN relaxation of a doped cell in VASP (32 atoms): 761 s on 8 vCPUs (AMD EPYC).", "r²SCAN bands of the doped cell in VASP (32 atoms): 948 s on 16 vCPUs (Intel Xeon).", "r²SCAN stress of the doped cell in VASP (32 atoms): 765 s on 16 vCPUs (Intel Xeon).", "r²SCAN stress of the undoped cell in VASP (32 atoms): 727 s on 16 vCPUs (Intel Xeon).", "r²SCAN bands of the undoped cell in VASP (32 atoms): 711 s on 16 vCPUs (Intel Xeon).", "r²SCAN bands of the undoped cell with carriers in a uniform background in VASP (32 atoms): 611 s on 16 vCPUs (Intel Xeon).", "TASK bands of the doped cell in VASP (32 atoms): 690 s on 16 vCPUs (Intel Xeon).", "TASK bands of the undoped cell in VASP (32 atoms): 787 s on 16 vCPUs (AMD EPYC).", "TASK bands of the undoped cell with carriers in a uniform background in VASP (32 atoms): 755 s on 16 vCPUs (AMD EPYC).", "LAK bands of the doped cell in VASP (32 atoms): 908 s on 16 vCPUs (Intel Xeon).", "LAK bands of the undoped cell in VASP (32 atoms): 951 s on 16 vCPUs (Intel Xeon).", "LAK bands of the undoped cell with carriers in a uniform background in VASP (32 atoms): 776 s on 16 vCPUs (AMD EPYC).", "HSE06 bands of the doped cell in VASP (32 atoms): 1,125 s on 32 vCPUs (AMD EPYC).", "HSE06 bands of the undoped cell in VASP (32 atoms): 1,150 s on 32 vCPUs (AMD EPYC).", "HSE06 bands of the undoped cell with carriers in a uniform background in VASP (32 atoms): 1,202 s on 32 vCPUs (AMD EPYC)."]}